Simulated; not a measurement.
{"formula": "Cs2LiIrCl6", "space_group": "P-3m1", "property": "refractive index and optical absorption", "method": {"name": "r²SCAN+rVV10 by independent particles, moved to HSE06's gap, without excitons, local fields, phonons or spin–orbit coupling", "program": "dft", "known_error": "In our tests on 54 crystals with direct gaps over 1.2 eV, it missed the refractive index measured below the gap by 3% on average, while Abbe numbers were about a quarter too high, and absorption near the edge was often only half the measured."}, "notes": ["If p, d or f levels of Ir form a band edge, spin–orbit coupling mixes them, which can brighten a weak or forbidden transition, though not one that parity forbids, and can shrink the spread between polarisations.", "If this gap lies between the filled and the empty d levels of Ir, excitations within that shell can absorb light far below it.", "The onsets share the error of HSE06's gap. We have no test on such crystals, and in our tests on nine compounds of Pd, Pt or Ir without moments, none an oxide, fluoride or chloride, HSE06 missed the measured gap by 0.3 eV on average, either way.", "The remaining notes are on the crystal's structure and ground state.", "In our tests on compounds of Rh, Ir, Pd, Pt or Au with oxygen or a halogen, the gap in r²SCAN+rVV10 was typically 30 to 50% narrower than HSE06's, which may itself be too wide.", "With spin–orbit coupling a gap in r²SCAN+rVV10 is usually too narrow, so it needn't be nearer the real one than the gap without."], "caution": "Some of these results are doubtful; see the notes after them.", "values": {"refractive_index_at_long_wavelengths": 1.82, "electronic_permittivity": 3.33, "refractive_index_at_589_nm": 1.86, "birefringence_at_long_wavelengths": 0.007, "birefringence_at_589_nm": 0.008, "abbe_number": 35, "onset_of_direct_absorption_at_1_per_μm_eV": 3.8, "onset_above_band_gap_eV": 0.24, "onset_of_direct_absorption_at_10_per_μm_eV": 5.54, "direct_absorption_at_589_nm_per_μm": 0, "efficiency_of_an_ideal_solar_cell_0.5_μm_thick_by_direct_absorption_percent": 0.4}, "structure": {"cell": {"a": 7.107, "c": 5.963}, "sites": [["Cs", "2d", "1/3", "2/3", 0.247], ["Li", "1a", 0, 0, 0], ["Ir", "1b", 0, 0, 0.5], ["Cl", "6i", 0.1565, 0.8435, 0.7301]], "relaxed_in": "r²SCAN+rVV10", "starting_structure": "a calculated one, made by putting other elements into a structure from the Materials Project or the Crystallography Open Database and relaxing it with the learned potential PET-OMat"}, "ground_state": {"method": "r²SCAN+rVV10", "program": "dft", "energy_above_hull_meV_per_atom": 0, "magnetic_order": "none"}, "notes_on_the_results": {"notes": ["Every transition is moved up by 1.20 eV, which makes the least direct gap 3.59 eV, as in HSE06. The band gap in HSE06 is 3.56 eV, and without phonons nothing is absorbed between the two.", "The transition across r²SCAN+rVV10's least direct gap, at L, is forbidden or nearly so: its Kane energy 2|p|²/m is under 0.01 eV. The first transition at that point whose mean Kane energy is 1 eV or more lies 2.72 eV higher.", "Some polarisation reaches 1 per μm at 3.79 eV, and at 3.93 eV all of them do, a spread of 0.14 eV. By axis, it is first reached at 3.93 eV across c and 3.79 eV along c.", "Up to 11 eV, the mean ε₂, smoothed by 0.1 eV, has peaks of 0.22 at 4.0 eV, 3.9 at 6.0 eV and 6.4 at 7.6 eV.", "Spin–orbit coupling, which is left out, narrows the least direct gap by 0.13 eV, and may move the onsets by as much."]}, "run_times": {"this_property": ["HSE06 single point with band energies (10 atoms, 48 k-points, bands at 3 k-points): 18 s on 16 vCPUs (AMD EPYC).", "r²SCAN+rVV10 single point with independent-particle optics (10 atoms, 80 k-points, 93 bands, k·p interpolation between the k-points): 29 s on 4 vCPUs (Intel Xeon).", "r²SCAN+rVV10 single point with independent-particle optics (10 atoms, 80 k-points, 1 k-point for the optics, 24 empty bands): 18 s on 4 vCPUs (Intel Xeon).", "Together these used 7.9 vCPU-minutes."]}}